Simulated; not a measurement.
{"series": "Pairs of H in oxygen vacancies in amorphous Ga–Zn oxide (Ga:Zn = 5:1)", "what_changes": "the site, named by the metals about the O that was taken out", "about": "These values are gathered from the members' own records, and the series may have further members that aren't given here. A pair of members is compared in the methods that have both. The methods disagree on it if two put it in opposite orders, each by more than any stated margin, and it's otherwise too close to tell if one is within that margin. Signs are counted likewise. A percentage is null where the mean size is within the margin. Agreement between methods doesn't show that they're right.", "quantities": [{"quantity": "the level (+2/0) from the conduction edge, in eV", "methods_and_checks": ["Plane-wave PAW DFT, in periodic amorphous cells of about 72 metal atoms that a learned potential quenched and r²SCAN relaxed. r²SCAN found the structures, and the hybrids are single points there. DD-PBE0 has 1/ε∞ of exact exchange, and HISS is a double range-separated hybrid. \"HSE06, relaxed\" is no single point, but has each structure converged again in HSE06. At each charge DFT relaxed starting structures about the site, and for a full shell that stayed there a learned potential proposed more. The lowest form at the site was taken, which needn't be the lowest in the cell. Where hops were searched, it then settled, step by step, into any lower minimum that it reaches with its electrons kept, either over less than 0.2 eV or, if that minimum is no hop away, by a way no higher than its lowest hop. Values are for the settled form unless they say otherwise. At charge 0 only forms with both H on metals were searched, and others may lie lower. At +2, which was searched less widely, the pair is H₂, or one H on metal with a hydroxyl near it. A formation energy has the Fermi level at the conduction edge, counts O from ½O₂ and H from ½H₂ at rest, and has Kumagai and Oba's correction for a charge's images. A level (q/q′) is the Fermi level at which those charges tie. Levels are counted from the same method's conduction edge in the perfect cell, with its atoms at rest, so a negative one is in the gap and a positive one in the band. A site that has no such form, as one that traps nothing, has no value. From each method's conduction edge, 29 levels lay on average 0.57 eV higher in r²SCAN than in the RPA with G₀W₀'s edge, and 0.40 higher in HSE06 (19 and 14% of G₀W₀'s gap). DD-PBE0's and HISS's differed from the RPA's by 2 and 5% of it (root mean squares), though their gaps are 17% wider. In a larger sample r²SCAN's offset from the RPA was about 60% greater in Ga₂O₃ than in In-rich films, and HSE06's 35% (from seven and eight levels), so both probably understate a fall in levels with Ga. Shallow forms may ionise in a larger cell, and are commonest in films with little Ga. We found no measured thermodynamic level or formation energy of this defect in an amorphous film, so those and their trends with composition are unchecked. HSE06's gap of amorphous InGaZnO₄ is 21% under measured ones, and DD-PBE0's and HISS's are 8 to 9% over."], "members": [{"member": "cell 1, site 151 (Ga2Zn2)", "r²SCAN": 0.23, "HSE06": -0.01, "DD-PBE0": -0.57, "HISS": -0.45, "HSE06, relaxed": -0.02}, {"member": "cell 2, site 108 (Ga3)", "r²SCAN": -0.28, "HSE06": -0.53, "DD-PBE0": -1.08, "HISS": -0.94, "HSE06, relaxed": -0.55}, {"member": "cell 3, site 162 (Ga3)", "r²SCAN": -0.1, "HSE06": -0.3, "DD-PBE0": -0.84, "HISS": -0.62, "HSE06, relaxed": -0.33}, {"member": "cell 4, site 169 (Ga3)", "note": "Its defect led to a lower form of the cell.", "r²SCAN": 0.05, "HSE06": -0.17, "DD-PBE0": -0.71, "HISS": -0.55, "HSE06, relaxed": -0.19}, {"member": "cell 5, site 133 (Ga2Zn)", "r²SCAN": 0.06, "HSE06": -0.2, "DD-PBE0": -0.76, "HISS": -0.64, "HSE06, relaxed": -0.24}, {"member": "cell 6, site 113 (Ga3)", "r²SCAN": 0.21, "HSE06": -0.04, "DD-PBE0": -0.59, "HISS": -0.47, "HSE06, relaxed": -0.06}, {"member": "cell 7, site 93 (Ga3)", "r²SCAN": 0.47, "HSE06": 0.28, "DD-PBE0": -0.25, "HISS": -0.03, "HSE06, relaxed": 0.24}, {"member": "cell 8, site 132 (Ga3)", "r²SCAN": 0.2, "HSE06": 0.0, "DD-PBE0": -0.54, "HISS": -0.35, "HSE06, relaxed": -0.03}], "agreement": {"margin": 0.05, "all methods": {"on_each_member's_sign": {"agree": 2, "disagree": 5, "too_close_to_tell": 1}, "on_each_pair's_order": {"agree": 23, "disagree": 0, "too_close_to_tell": 5}}, "HSE06 against r²SCAN": {"on_each_member's_sign": {"agree": 3, "disagree": 1, "too_close_to_tell": 4}, "on_each_pair's_order": {"agree": 24, "disagree": 0, "too_close_to_tell": 4}, "mean_difference": -0.226, "mean_absolute_difference_as_percent_of_the_mean_size": 113.1, "mean_absolute_difference_in_changes_between_members_as_percent_of_their_mean_size": 12.1}, "DD-PBE0 against r²SCAN": {"on_each_member's_sign": {"agree": 2, "disagree": 5, "too_close_to_tell": 1}, "on_each_pair's_order": {"agree": 24, "disagree": 0, "too_close_to_tell": 4}, "mean_difference": -0.772, "mean_absolute_difference_as_percent_of_the_mean_size": 386.2, "mean_absolute_difference_in_changes_between_members_as_percent_of_their_mean_size": 16.2}, "HISS against r²SCAN": {"on_each_member's_sign": {"agree": 2, "disagree": 4, "too_close_to_tell": 2}, "on_each_pair's_order": {"agree": 23, "disagree": 0, "too_close_to_tell": 5}, "mean_difference": -0.611, "mean_absolute_difference_as_percent_of_the_mean_size": 305.6, "mean_absolute_difference_in_changes_between_members_as_percent_of_their_mean_size": 35.2}, "HSE06, relaxed against r²SCAN": {"on_each_member's_sign": {"agree": 3, "disagree": 2, "too_close_to_tell": 3}, "on_each_pair's_order": {"agree": 24, "disagree": 0, "too_close_to_tell": 4}, "mean_difference": -0.253, "mean_absolute_difference_as_percent_of_the_mean_size": 126.2, "mean_absolute_difference_in_changes_between_members_as_percent_of_their_mean_size": 10.9}}}, {"quantity": "the level (+2/0) from the conduction edge once each charge has made the most downhill of its lowest few hops, if any, in eV", "methods_and_checks": ["Plane-wave PAW DFT, in periodic amorphous cells of about 72 metal atoms that a learned potential quenched and r²SCAN relaxed. r²SCAN found the structures, and the hybrids are single points there. DD-PBE0 has 1/ε∞ of exact exchange, and HISS is a double range-separated hybrid. \"HSE06, relaxed\" is no single point, but has each structure converged again in HSE06. At each charge DFT relaxed starting structures about the site, and for a full shell that stayed there a learned potential proposed more. The lowest form at the site was taken, which needn't be the lowest in the cell. Where hops were searched, it then settled, step by step, into any lower minimum that it reaches with its electrons kept, either over less than 0.2 eV or, if that minimum is no hop away, by a way no higher than its lowest hop. Values are for the settled form unless they say otherwise. At charge 0 only forms with both H on metals were searched, and others may lie lower. At +2, which was searched less widely, the pair is H₂, or one H on metal with a hydroxyl near it. A formation energy has the Fermi level at the conduction edge, counts O from ½O₂ and H from ½H₂ at rest, and has Kumagai and Oba's correction for a charge's images. A level (q/q′) is the Fermi level at which those charges tie. Levels are counted from the same method's conduction edge in the perfect cell, with its atoms at rest, so a negative one is in the gap and a positive one in the band. A site that has no such form, as one that traps nothing, has no value. From each method's conduction edge, 29 levels lay on average 0.57 eV higher in r²SCAN than in the RPA with G₀W₀'s edge, and 0.40 higher in HSE06 (19 and 14% of G₀W₀'s gap). DD-PBE0's and HISS's differed from the RPA's by 2 and 5% of it (root mean squares), though their gaps are 17% wider. In a larger sample r²SCAN's offset from the RPA was about 60% greater in Ga₂O₃ than in In-rich films, and HSE06's 35% (from seven and eight levels), so both probably understate a fall in levels with Ga. Shallow forms may ionise in a larger cell, and are commonest in films with little Ga. We found no measured thermodynamic level or formation energy of this defect in an amorphous film, so those and their trends with composition are unchecked. HSE06's gap of amorphous InGaZnO₄ is 21% under measured ones, and DD-PBE0's and HISS's are 8 to 9% over."], "members": [{"member": "cell 1, site 151 (Ga2Zn2)", "r²SCAN": 0.23, "HSE06": -0.01, "DD-PBE0": -0.57, "HISS": -0.45, "HSE06, relaxed": -0.02}, {"member": "cell 2, site 108 (Ga3)", "r²SCAN": -0.63, "HSE06": -0.89, "DD-PBE0": -1.42, "HISS": -1.26, "HSE06, relaxed": -0.91}, {"member": "cell 3, site 162 (Ga3)", "r²SCAN": -0.1, "HSE06": -0.3, "DD-PBE0": -0.84, "HISS": -0.62, "HSE06, relaxed": -0.33}, {"member": "cell 4, site 169 (Ga3)", "note": "Its defect led to a lower form of the cell.", "r²SCAN": 0.05, "HSE06": -0.17, "DD-PBE0": -0.71, "HISS": -0.55, "HSE06, relaxed": -0.19}, {"member": "cell 5, site 133 (Ga2Zn)", "r²SCAN": 0.06, "HSE06": -0.2, "DD-PBE0": -0.76, "HISS": -0.64, "HSE06, relaxed": -0.24}, {"member": "cell 6, site 113 (Ga3)", "r²SCAN": -0.21, "HSE06": -0.5, "DD-PBE0": -1.03, "HISS": -0.89, "HSE06, relaxed": -0.52}, {"member": "cell 7, site 93 (Ga3)", "r²SCAN": 0.21, "HSE06": 0.0, "DD-PBE0": -0.55, "HISS": -0.38, "HSE06, relaxed": -0.03}, {"member": "cell 8, site 132 (Ga3)", "r²SCAN": 0.2, "HSE06": 0.0, "DD-PBE0": -0.54, "HISS": -0.35, "HSE06, relaxed": -0.03}], "agreement": {"margin": 0.05, "all methods": {"on_each_member's_sign": {"agree": 3, "disagree": 4, "too_close_to_tell": 1}, "on_each_pair's_order": {"agree": 23, "disagree": 0, "too_close_to_tell": 5}}, "HSE06 against r²SCAN": {"on_each_member's_sign": {"agree": 3, "disagree": 1, "too_close_to_tell": 4}, "on_each_pair's_order": {"agree": 24, "disagree": 0, "too_close_to_tell": 4}, "mean_difference": -0.235, "mean_absolute_difference_as_percent_of_the_mean_size": 111.2, "mean_absolute_difference_in_changes_between_members_as_percent_of_their_mean_size": 12.2}, "DD-PBE0 against r²SCAN": {"on_each_member's_sign": {"agree": 3, "disagree": 4, "too_close_to_tell": 1}, "on_each_pair's_order": {"agree": 24, "disagree": 0, "too_close_to_tell": 4}, "mean_difference": -0.779, "mean_absolute_difference_as_percent_of_the_mean_size": 368.6, "mean_absolute_difference_in_changes_between_members_as_percent_of_their_mean_size": 12.3}, "HISS against r²SCAN": {"on_each_member's_sign": {"agree": 3, "disagree": 4, "too_close_to_tell": 1}, "on_each_pair's_order": {"agree": 23, "disagree": 0, "too_close_to_tell": 5}, "mean_difference": -0.619, "mean_absolute_difference_as_percent_of_the_mean_size": 292.9, "mean_absolute_difference_in_changes_between_members_as_percent_of_their_mean_size": 24.5}, "HSE06, relaxed against r²SCAN": {"on_each_member's_sign": {"agree": 3, "disagree": 1, "too_close_to_tell": 4}, "on_each_pair's_order": {"agree": 24, "disagree": 0, "too_close_to_tell": 4}, "mean_difference": -0.26, "mean_absolute_difference_as_percent_of_the_mean_size": 123.1, "mean_absolute_difference_in_changes_between_members_as_percent_of_their_mean_size": 11.5}}}, {"quantity": "the formation energy at charge +2, in eV", "methods_and_checks": ["Plane-wave PAW DFT, in periodic amorphous cells of about 72 metal atoms that a learned potential quenched and r²SCAN relaxed. r²SCAN found the structures, and the hybrids are single points there. DD-PBE0 has 1/ε∞ of exact exchange, and HISS is a double range-separated hybrid. \"HSE06, relaxed\" is no single point, but has each structure converged again in HSE06. At each charge DFT relaxed starting structures about the site, and for a full shell that stayed there a learned potential proposed more. The lowest form at the site was taken, which needn't be the lowest in the cell. Where hops were searched, it then settled, step by step, into any lower minimum that it reaches with its electrons kept, either over less than 0.2 eV or, if that minimum is no hop away, by a way no higher than its lowest hop. Values are for the settled form unless they say otherwise. At charge 0 only forms with both H on metals were searched, and others may lie lower. At +2, which was searched less widely, the pair is H₂, or one H on metal with a hydroxyl near it. A formation energy has the Fermi level at the conduction edge, counts O from ½O₂ and H from ½H₂ at rest, and has Kumagai and Oba's correction for a charge's images. A level (q/q′) is the Fermi level at which those charges tie. Levels are counted from the same method's conduction edge in the perfect cell, with its atoms at rest, so a negative one is in the gap and a positive one in the band. A site that has no such form, as one that traps nothing, has no value. From each method's conduction edge, 29 levels lay on average 0.57 eV higher in r²SCAN than in the RPA with G₀W₀'s edge, and 0.40 higher in HSE06 (19 and 14% of G₀W₀'s gap). DD-PBE0's and HISS's differed from the RPA's by 2 and 5% of it (root mean squares), though their gaps are 17% wider. In a larger sample r²SCAN's offset from the RPA was about 60% greater in Ga₂O₃ than in In-rich films, and HSE06's 35% (from seven and eight levels), so both probably understate a fall in levels with Ga. Shallow forms may ionise in a larger cell, and are commonest in films with little Ga. We found no measured thermodynamic level or formation energy of this defect in an amorphous film, so those and their trends with composition are unchecked. HSE06's gap of amorphous InGaZnO₄ is 21% under measured ones, and DD-PBE0's and HISS's are 8 to 9% over."], "members": [{"member": "cell 1, site 151 (Ga2Zn2)", "r²SCAN": 3.87, "HSE06": 4.22, "DD-PBE0": 5.35, "HISS": 5.17, "HSE06, relaxed": 4.25}, {"member": "cell 2, site 108 (Ga3)", "r²SCAN": 4.56, "HSE06": 5.0, "DD-PBE0": 6.13, "HISS": 5.97, "HSE06, relaxed": 5.04}, {"member": "cell 3, site 162 (Ga3)", "r²SCAN": 4.07, "HSE06": 4.42, "DD-PBE0": 5.56, "HISS": 5.41, "HSE06, relaxed": 4.48}, {"member": "cell 4, site 169 (Ga3)", "note": "Its defect led to a lower form of the cell.", "r²SCAN": 2.87, "HSE06": 3.2, "DD-PBE0": 4.23, "HISS": 3.96, "HSE06, relaxed": 3.24}, {"member": "cell 5, site 133 (Ga2Zn)", "r²SCAN": 3.82, "HSE06": 4.22, "DD-PBE0": 5.36, "HISS": 5.24, "HSE06, relaxed": 4.3}, {"member": "cell 6, site 113 (Ga3)", "r²SCAN": 4.71, "HSE06": 5.11, "DD-PBE0": 6.26, "HISS": 6.19, "HSE06, relaxed": 5.14}, {"member": "cell 7, site 93 (Ga3)", "r²SCAN": 3.63, "HSE06": 3.97, "DD-PBE0": 5.06, "HISS": 4.88, "HSE06, relaxed": 4.02}, {"member": "cell 8, site 132 (Ga3)", "r²SCAN": 3.96, "HSE06": 4.32, "DD-PBE0": 5.42, "HISS": 5.24, "HSE06, relaxed": 4.36}], "agreement": {"margin": 0.05, "all methods": {"on_each_member's_sign": {"agree": 8, "disagree": 0}, "on_each_pair's_order": {"agree": 26, "disagree": 0, "too_close_to_tell": 2}}, "HSE06 against r²SCAN": {"on_each_member's_sign": {"agree": 8, "disagree": 0}, "on_each_pair's_order": {"agree": 27, "disagree": 0, "too_close_to_tell": 1}, "mean_difference": 0.371, "mean_absolute_difference_as_percent_of_the_mean_size": 9.4, "mean_absolute_difference_in_changes_between_members_as_percent_of_their_mean_size": 6.7}, "DD-PBE0 against r²SCAN": {"on_each_member's_sign": {"agree": 8, "disagree": 0}, "on_each_pair's_order": {"agree": 27, "disagree": 0, "too_close_to_tell": 1}, "mean_difference": 1.48, "mean_absolute_difference_as_percent_of_the_mean_size": 37.7, "mean_absolute_difference_in_changes_between_members_as_percent_of_their_mean_size": 12.6}, "HISS against r²SCAN": {"on_each_member's_sign": {"agree": 8, "disagree": 0}, "on_each_pair's_order": {"agree": 26, "disagree": 0, "too_close_to_tell": 2}, "mean_difference": 1.32, "mean_absolute_difference_as_percent_of_the_mean_size": 33.6, "mean_absolute_difference_in_changes_between_members_as_percent_of_their_mean_size": 21.8}, "HSE06, relaxed against r²SCAN": {"on_each_member's_sign": {"agree": 8, "disagree": 0}, "on_each_pair's_order": {"agree": 27, "disagree": 0, "too_close_to_tell": 1}, "mean_difference": 0.418, "mean_absolute_difference_as_percent_of_the_mean_size": 10.6, "mean_absolute_difference_in_changes_between_members_as_percent_of_their_mean_size": 7.6}}}, {"quantity": "the formation energy at charge 0, in eV", "methods_and_checks": ["Plane-wave PAW DFT, in periodic amorphous cells of about 72 metal atoms that a learned potential quenched and r²SCAN relaxed. r²SCAN found the structures, and the hybrids are single points there. DD-PBE0 has 1/ε∞ of exact exchange, and HISS is a double range-separated hybrid. \"HSE06, relaxed\" is no single point, but has each structure converged again in HSE06. At each charge DFT relaxed starting structures about the site, and for a full shell that stayed there a learned potential proposed more. The lowest form at the site was taken, which needn't be the lowest in the cell. Where hops were searched, it then settled, step by step, into any lower minimum that it reaches with its electrons kept, either over less than 0.2 eV or, if that minimum is no hop away, by a way no higher than its lowest hop. Values are for the settled form unless they say otherwise. At charge 0 only forms with both H on metals were searched, and others may lie lower. At +2, which was searched less widely, the pair is H₂, or one H on metal with a hydroxyl near it. A formation energy has the Fermi level at the conduction edge, counts O from ½O₂ and H from ½H₂ at rest, and has Kumagai and Oba's correction for a charge's images. A level (q/q′) is the Fermi level at which those charges tie. Levels are counted from the same method's conduction edge in the perfect cell, with its atoms at rest, so a negative one is in the gap and a positive one in the band. A site that has no such form, as one that traps nothing, has no value. From each method's conduction edge, 29 levels lay on average 0.57 eV higher in r²SCAN than in the RPA with G₀W₀'s edge, and 0.40 higher in HSE06 (19 and 14% of G₀W₀'s gap). DD-PBE0's and HISS's differed from the RPA's by 2 and 5% of it (root mean squares), though their gaps are 17% wider. In a larger sample r²SCAN's offset from the RPA was about 60% greater in Ga₂O₃ than in In-rich films, and HSE06's 35% (from seven and eight levels), so both probably understate a fall in levels with Ga. Shallow forms may ionise in a larger cell, and are commonest in films with little Ga. We found no measured thermodynamic level or formation energy of this defect in an amorphous film, so those and their trends with composition are unchecked. HSE06's gap of amorphous InGaZnO₄ is 21% under measured ones, and DD-PBE0's and HISS's are 8 to 9% over."], "members": [{"member": "cell 1, site 151 (Ga2Zn2)", "r²SCAN": 4.34, "HSE06": 4.21, "DD-PBE0": 4.21, "HISS": 4.28, "HSE06, relaxed": 4.21}, {"member": "cell 2, site 108 (Ga3)", "r²SCAN": 4.01, "HSE06": 3.93, "DD-PBE0": 3.96, "HISS": 4.09, "HSE06, relaxed": 3.93}, {"member": "cell 3, site 162 (Ga3)", "r²SCAN": 3.88, "HSE06": 3.82, "DD-PBE0": 3.88, "HISS": 4.16, "HSE06, relaxed": 3.82}, {"member": "cell 4, site 169 (Ga3)", "note": "Its defect led to a lower form of the cell.", "r²SCAN": 2.97, "HSE06": 2.85, "DD-PBE0": 2.82, "HISS": 2.85, "HSE06, relaxed": 2.85}, {"member": "cell 5, site 133 (Ga2Zn)", "r²SCAN": 3.95, "HSE06": 3.82, "DD-PBE0": 3.83, "HISS": 3.96, "HSE06, relaxed": 3.82}, {"member": "cell 6, site 113 (Ga3)", "r²SCAN": 5.13, "HSE06": 5.03, "DD-PBE0": 5.07, "HISS": 5.26, "HSE06, relaxed": 5.02}, {"member": "cell 7, site 93 (Ga3)", "r²SCAN": 4.58, "HSE06": 4.52, "DD-PBE0": 4.57, "HISS": 4.82, "HSE06, relaxed": 4.51}, {"member": "cell 8, site 132 (Ga3)", "r²SCAN": 4.36, "HSE06": 4.31, "DD-PBE0": 4.34, "HISS": 4.53, "HSE06, relaxed": 4.31}], "agreement": {"margin": 0.05, "all methods": {"on_each_member's_sign": {"agree": 8, "disagree": 0}, "on_each_pair's_order": {"agree": 25, "disagree": 2, "too_close_to_tell": 1}}, "HSE06 against r²SCAN": {"on_each_member's_sign": {"agree": 8, "disagree": 0}, "on_each_pair's_order": {"agree": 26, "disagree": 0, "too_close_to_tell": 2}, "mean_difference": -0.0913, "mean_absolute_difference_as_percent_of_the_mean_size": 2.2, "mean_absolute_difference_in_changes_between_members_as_percent_of_their_mean_size": 5.5}, "DD-PBE0 against r²SCAN": {"on_each_member's_sign": {"agree": 8, "disagree": 0}, "on_each_pair's_order": {"agree": 26, "disagree": 0, "too_close_to_tell": 2}, "mean_difference": -0.0675, "mean_absolute_difference_as_percent_of_the_mean_size": 1.6, "mean_absolute_difference_in_changes_between_members_as_percent_of_their_mean_size": 9.7}, "HISS against r²SCAN": {"on_each_member's_sign": {"agree": 8, "disagree": 0}, "on_each_pair's_order": {"agree": 25, "disagree": 2, "too_close_to_tell": 1}, "mean_difference": 0.0913, "mean_absolute_difference_as_percent_of_the_mean_size": 3.3, "mean_absolute_difference_in_changes_between_members_as_percent_of_their_mean_size": 23.9}, "HSE06, relaxed against r²SCAN": {"on_each_member's_sign": {"agree": 8, "disagree": 0}, "on_each_pair's_order": {"agree": 26, "disagree": 0, "too_close_to_tell": 2}, "mean_difference": -0.0938, "mean_absolute_difference_as_percent_of_the_mean_size": 2.3, "mean_absolute_difference_in_changes_between_members_as_percent_of_their_mean_size": 5.4}}}, {"quantity": "the energy of filling the same site's vacancy from H₂, from charge 0 to 0, for each H and with electrons at the conduction edge, in eV", "methods_and_checks": ["Plane-wave PAW DFT, in periodic amorphous cells of about 72 metal atoms that a learned potential quenched and r²SCAN relaxed. r²SCAN found the structures, and the hybrids are single points there. DD-PBE0 has 1/ε∞ of exact exchange, and HISS is a double range-separated hybrid. \"HSE06, relaxed\" is no single point, but has each structure converged again in HSE06. At each charge DFT relaxed starting structures about the site, and for a full shell that stayed there a learned potential proposed more. The lowest form at the site was taken, which needn't be the lowest in the cell. Where hops were searched, it then settled, step by step, into any lower minimum that it reaches with its electrons kept, either over less than 0.2 eV or, if that minimum is no hop away, by a way no higher than its lowest hop. Values are for the settled form unless they say otherwise. At charge 0 only forms with both H on metals were searched, and others may lie lower. At +2, which was searched less widely, the pair is H₂, or one H on metal with a hydroxyl near it. A formation energy has the Fermi level at the conduction edge, counts O from ½O₂ and H from ½H₂ at rest, and has Kumagai and Oba's correction for a charge's images. A level (q/q′) is the Fermi level at which those charges tie. Levels are counted from the same method's conduction edge in the perfect cell, with its atoms at rest, so a negative one is in the gap and a positive one in the band. A site that has no such form, as one that traps nothing, has no value. From each method's conduction edge, 29 levels lay on average 0.57 eV higher in r²SCAN than in the RPA with G₀W₀'s edge, and 0.40 higher in HSE06 (19 and 14% of G₀W₀'s gap). DD-PBE0's and HISS's differed from the RPA's by 2 and 5% of it (root mean squares), though their gaps are 17% wider. In a larger sample r²SCAN's offset from the RPA was about 60% greater in Ga₂O₃ than in In-rich films, and HSE06's 35% (from seven and eight levels), so both probably understate a fall in levels with Ga. Shallow forms may ionise in a larger cell, and are commonest in films with little Ga. We found no measured thermodynamic level or formation energy of this defect in an amorphous film, so those and their trends with composition are unchecked. HSE06's gap of amorphous InGaZnO₄ is 21% under measured ones, and DD-PBE0's and HISS's are 8 to 9% over."], "members": [{"member": "cell 1, site 151 (Ga2Zn2)", "r²SCAN": 0.12, "HSE06": 0.16, "DD-PBE0": 0.11, "HISS": 0.06, "HSE06, relaxed": 0.16}, {"member": "cell 2, site 108 (Ga3)", "r²SCAN": 0.35, "HSE06": 0.4, "DD-PBE0": 0.37, "HISS": 0.33, "HSE06, relaxed": 0.4}, {"member": "cell 3, site 162 (Ga3)", "r²SCAN": -0.16, "HSE06": -0.1, "DD-PBE0": -0.14, "HISS": -0.2, "HSE06, relaxed": -0.1}, {"member": "cell 5, site 133 (Ga2Zn)", "r²SCAN": 0.14, "HSE06": 0.22, "DD-PBE0": 0.23, "HISS": 0.24, "HSE06, relaxed": 0.22}, {"member": "cell 6, site 113 (Ga3)", "r²SCAN": 0.73, "HSE06": 0.79, "DD-PBE0": 0.78, "HISS": 0.78, "HSE06, relaxed": 0.79}, {"member": "cell 7, site 93 (Ga3)", "r²SCAN": 0.28, "HSE06": 0.36, "DD-PBE0": 0.35, "HISS": 0.35, "HSE06, relaxed": 0.36}, {"member": "cell 8, site 132 (Ga3)", "r²SCAN": -0.11, "HSE06": -0.05, "DD-PBE0": -0.08, "HISS": -0.12, "HSE06, relaxed": -0.05}], "agreement": {"margin": 0.05, "all methods": {"on_each_member's_sign": {"agree": 6, "disagree": 0, "too_close_to_tell": 1}, "on_each_pair's_order": {"agree": 18, "disagree": 0, "too_close_to_tell": 3}}, "HSE06 against r²SCAN": {"on_each_member's_sign": {"agree": 6, "disagree": 0, "too_close_to_tell": 1}, "on_each_pair's_order": {"agree": 18, "disagree": 0, "too_close_to_tell": 3}, "mean_difference": 0.0614, "mean_absolute_difference_as_percent_of_the_mean_size": 22.8, "mean_absolute_difference_in_changes_between_members_as_percent_of_their_mean_size": 4.8}, "DD-PBE0 against r²SCAN": {"on_each_member's_sign": {"agree": 7, "disagree": 0}, "on_each_pair's_order": {"agree": 18, "disagree": 0, "too_close_to_tell": 3}, "mean_difference": 0.0386, "mean_absolute_difference_as_percent_of_the_mean_size": 15.3, "mean_absolute_difference_in_changes_between_members_as_percent_of_their_mean_size": 11.5}, "HISS against r²SCAN": {"on_each_member's_sign": {"agree": 7, "disagree": 0}, "on_each_pair's_order": {"agree": 18, "disagree": 0, "too_close_to_tell": 3}, "mean_difference": 0.0129, "mean_absolute_difference_as_percent_of_the_mean_size": 18.5, "mean_absolute_difference_in_changes_between_members_as_percent_of_their_mean_size": 20.5}, "HSE06, relaxed against r²SCAN": {"on_each_member's_sign": {"agree": 6, "disagree": 0, "too_close_to_tell": 1}, "on_each_pair's_order": {"agree": 18, "disagree": 0, "too_close_to_tell": 3}, "mean_difference": 0.0614, "mean_absolute_difference_as_percent_of_the_mean_size": 22.8, "mean_absolute_difference_in_changes_between_members_as_percent_of_their_mean_size": 4.8}}}, {"quantity": "the energy of filling the same site's vacancy from H₂, from charge +2 to 0, for each H and with electrons at the conduction edge, in eV", "methods_and_checks": ["Plane-wave PAW DFT, in periodic amorphous cells of about 72 metal atoms that a learned potential quenched and r²SCAN relaxed. r²SCAN found the structures, and the hybrids are single points there. DD-PBE0 has 1/ε∞ of exact exchange, and HISS is a double range-separated hybrid. \"HSE06, relaxed\" is no single point, but has each structure converged again in HSE06. At each charge DFT relaxed starting structures about the site, and for a full shell that stayed there a learned potential proposed more. The lowest form at the site was taken, which needn't be the lowest in the cell. Where hops were searched, it then settled, step by step, into any lower minimum that it reaches with its electrons kept, either over less than 0.2 eV or, if that minimum is no hop away, by a way no higher than its lowest hop. Values are for the settled form unless they say otherwise. At charge 0 only forms with both H on metals were searched, and others may lie lower. At +2, which was searched less widely, the pair is H₂, or one H on metal with a hydroxyl near it. A formation energy has the Fermi level at the conduction edge, counts O from ½O₂ and H from ½H₂ at rest, and has Kumagai and Oba's correction for a charge's images. A level (q/q′) is the Fermi level at which those charges tie. Levels are counted from the same method's conduction edge in the perfect cell, with its atoms at rest, so a negative one is in the gap and a positive one in the band. A site that has no such form, as one that traps nothing, has no value. From each method's conduction edge, 29 levels lay on average 0.57 eV higher in r²SCAN than in the RPA with G₀W₀'s edge, and 0.40 higher in HSE06 (19 and 14% of G₀W₀'s gap). DD-PBE0's and HISS's differed from the RPA's by 2 and 5% of it (root mean squares), though their gaps are 17% wider. In a larger sample r²SCAN's offset from the RPA was about 60% greater in Ga₂O₃ than in In-rich films, and HSE06's 35% (from seven and eight levels), so both probably understate a fall in levels with Ga. Shallow forms may ionise in a larger cell, and are commonest in films with little Ga. We found no measured thermodynamic level or formation energy of this defect in an amorphous film, so those and their trends with composition are unchecked. HSE06's gap of amorphous InGaZnO₄ is 21% under measured ones, and DD-PBE0's and HISS's are 8 to 9% over."], "members": [{"member": "cell 1, site 151 (Ga2Zn2)", "r²SCAN": -0.43, "HSE06": -0.69, "DD-PBE0": -1.3, "HISS": -1.23, "HSE06, relaxed": -0.71}, {"member": "cell 3, site 162 (Ga3)", "r²SCAN": -0.27, "HSE06": -0.49, "DD-PBE0": -1.07, "HISS": -0.94, "HSE06, relaxed": -0.51}, {"member": "cell 5, site 133 (Ga2Zn)", "r²SCAN": -0.25, "HSE06": -0.46, "DD-PBE0": -1.02, "HISS": -0.87, "HSE06, relaxed": -0.5}, {"member": "cell 6, site 113 (Ga3)", "r²SCAN": -0.27, "HSE06": -0.47, "DD-PBE0": -1.05, "HISS": -0.96, "HSE06, relaxed": -0.5}, {"member": "cell 7, site 93 (Ga3)", "r²SCAN": 0.36, "HSE06": 0.19, "DD-PBE0": -0.32, "HISS": -0.1, "HSE06, relaxed": 0.17}, {"member": "cell 8, site 132 (Ga3)", "r²SCAN": -0.01, "HSE06": -0.19, "DD-PBE0": -0.76, "HISS": -0.61, "HSE06, relaxed": -0.22}], "agreement": {"margin": 0.05, "all methods": {"on_each_member's_sign": {"agree": 4, "disagree": 1, "too_close_to_tell": 1}, "on_each_pair's_order": {"agree": 12, "disagree": 0, "too_close_to_tell": 3}}, "HSE06 against r²SCAN": {"on_each_member's_sign": {"agree": 5, "disagree": 0, "too_close_to_tell": 1}, "on_each_pair's_order": {"agree": 12, "disagree": 0, "too_close_to_tell": 3}, "mean_difference": -0.207, "mean_absolute_difference_as_percent_of_the_mean_size": 78.0, "mean_absolute_difference_in_changes_between_members_as_percent_of_their_mean_size": 12.2}, "DD-PBE0 against r²SCAN": {"on_each_member's_sign": {"agree": 4, "disagree": 1, "too_close_to_tell": 1}, "on_each_pair's_order": {"agree": 12, "disagree": 0, "too_close_to_tell": 3}, "mean_difference": -0.775, "mean_absolute_difference_as_percent_of_the_mean_size": 292.5, "mean_absolute_difference_in_changes_between_members_as_percent_of_their_mean_size": 23.4}, "HISS against r²SCAN": {"on_each_member's_sign": {"agree": 4, "disagree": 1, "too_close_to_tell": 1}, "on_each_pair's_order": {"agree": 12, "disagree": 0, "too_close_to_tell": 3}, "mean_difference": -0.64, "mean_absolute_difference_as_percent_of_the_mean_size": 241.5, "mean_absolute_difference_in_changes_between_members_as_percent_of_their_mean_size": 42.5}, "HSE06, relaxed against r²SCAN": {"on_each_member's_sign": {"agree": 5, "disagree": 0, "too_close_to_tell": 1}, "on_each_pair's_order": {"agree": 12, "disagree": 0, "too_close_to_tell": 3}, "mean_difference": -0.233, "mean_absolute_difference_as_percent_of_the_mean_size": 88.1, "mean_absolute_difference_in_changes_between_members_as_percent_of_their_mean_size": 12.2}}}, {"quantity": "the barrier of the lowest hop found at charge 0 (H moves among the metals), in eV", "methods_and_checks": ["Plane-wave PAW DFT, in periodic amorphous cells of about 72 metal atoms that a learned potential quenched and r²SCAN relaxed. r²SCAN found the structures, and the hybrids are single points there. DD-PBE0 has 1/ε∞ of exact exchange, and HISS is a double range-separated hybrid. \"HSE06, relaxed\" is no single point, but has each structure converged again in HSE06. At each charge DFT relaxed starting structures about the site, and for a full shell that stayed there a learned potential proposed more. The lowest form at the site was taken, which needn't be the lowest in the cell. Where hops were searched, it then settled, step by step, into any lower minimum that it reaches with its electrons kept, either over less than 0.2 eV or, if that minimum is no hop away, by a way no higher than its lowest hop. Values are for the settled form unless they say otherwise. At charge 0 only forms with both H on metals were searched, and others may lie lower. At +2, which was searched less widely, the pair is H₂, or one H on metal with a hydroxyl near it. A hop moves an O or H by over 1.5 Å to another site, or changes what an H is bonded to. It keeps any trapped electrons at every minimum and saddle on its way, and in r²SCAN has a barrier back of at least 0.15 eV. Its barrier is r²SCAN's highest saddle over the start, with no zero-point energy or correction for images. Where it has several, those within 0.1 eV of that one were tested too, and some lower ones, as where its prefactor is large. Its rate adds the waiting time over any of them that lengthens the wait by a quarter or more in some method. An untested one may still be the slowest. A rate is along that one way, and counts no time in any minimum but the start. A hop's end may fall further. A single hop may be undone, so these aren't the activation energies of diffusion. A hop is a site's lowest of its sort in r²SCAN, even where the defect would sooner ionise. A site has no value where none of that sort was converged, and may have none where its search suggests a lower one, so those that have one needn't be typical. Nor has it one in a method in which the hop is shallow, with a filled level at its start or a counted saddle over the conduction edge or within 0.3 eV of it. Against the RPA at the same structures, 36 barriers of defects with H were on average 12% lower in r²SCAN, and 7 to 8% in HSE06 and DD-PBE0, while HISS's scattered by 12%. For 24 of bare vacancies, the root mean square difference was 5% in HSE06 and DD-PBE0, 10% in r²SCAN and 14% in HISS. Converged again in cells eight times as large, in r²SCAN at the lower cutoff, 61 barriers moved by 0.10 eV (root mean square; 12% of their mean), and most where the defect rearranges the film widely. Nine more had saddles whose filled level lay over r²SCAN's conduction edge or within 0.3 eV of it, and at least four of those ionised. Even with their electrons kept at the defect, the nine fell by 25% on average (17% in HSE06 at those structures), and two by over 75%. We found no measured barrier or rate that is known to be this defect's, so these values are unchecked. Models of films' anneals and transistors' drift that were built on like calculations have missed their tests against measurements."], "members": [{"member": "cell 1, site 151 (Ga2Zn2)", "r²SCAN": 0.62, "HSE06": 0.64, "DD-PBE0": 0.66, "HISS": 0.7, "HSE06, relaxed": 0.64}, {"member": "cell 2, site 108 (Ga3)", "r²SCAN": 1.2, "HSE06": 1.21, "DD-PBE0": 1.25, "HISS": 1.32, "HSE06, relaxed": 1.21}, {"member": "cell 3, site 162 (Ga3)", "r²SCAN": 1.15, "HSE06": 1.11, "DD-PBE0": 1.09, "HISS": 1.0, "HSE06, relaxed": 1.11}, {"member": "cell 4, site 169 (Ga3)", "note": "Its defect led to a lower form of the cell.", "r²SCAN": 0.93, "HSE06": 1.01, "DD-PBE0": 1.1, "HISS": 1.27, "HSE06, relaxed": 1.01}, {"member": "cell 5, site 133 (Ga2Zn)", "r²SCAN": 0.59, "HSE06": 0.59, "DD-PBE0": 0.62, "HISS": 0.73, "HSE06, relaxed": 0.6}, {"member": "cell 6, site 113 (Ga3)", "r²SCAN": 1.17, "HSE06": 1.16, "DD-PBE0": 1.13, "HISS": 1.12, "HSE06, relaxed": 1.16}, {"member": "cell 7, site 93 (Ga3)", "r²SCAN": 0.49, "HSE06": 0.48, "DD-PBE0": 0.48, "HISS": 0.47, "HSE06, relaxed": 0.49}, {"member": "cell 8, site 132 (Ga3)", "r²SCAN": 1.02, "HSE06": 0.97, "DD-PBE0": 0.95, "HISS": 0.92, "HSE06, relaxed": 0.97}], "agreement": {"margin": 0.05, "all methods": {"on_each_member's_sign": {"agree": 8, "disagree": 0}, "on_each_pair's_order": {"agree": 20, "disagree": 3, "too_close_to_tell": 5}}, "HSE06 against r²SCAN": {"on_each_member's_sign": {"agree": 8, "disagree": 0}, "on_each_pair's_order": {"agree": 23, "disagree": 0, "too_close_to_tell": 5}, "mean_difference": 0.0, "mean_absolute_difference_as_percent_of_the_mean_size": 3.1, "mean_absolute_difference_in_changes_between_members_as_percent_of_their_mean_size": 13.4}, "DD-PBE0 against r²SCAN": {"on_each_member's_sign": {"agree": 8, "disagree": 0}, "on_each_pair's_order": {"agree": 21, "disagree": 1, "too_close_to_tell": 6}, "mean_difference": 0.0138, "mean_absolute_difference_as_percent_of_the_mean_size": 6.6, "mean_absolute_difference_in_changes_between_members_as_percent_of_their_mean_size": 26.3}, "HISS against r²SCAN": {"on_each_member's_sign": {"agree": 8, "disagree": 0}, "on_each_pair's_order": {"agree": 20, "disagree": 3, "too_close_to_tell": 5}, "mean_difference": 0.045, "mean_absolute_difference_as_percent_of_the_mean_size": 13.9, "mean_absolute_difference_in_changes_between_members_as_percent_of_their_mean_size": 54.9}, "HSE06, relaxed against r²SCAN": {"on_each_member's_sign": {"agree": 8, "disagree": 0}, "on_each_pair's_order": {"agree": 23, "disagree": 0, "too_close_to_tell": 5}, "mean_difference": 0.0025, "mean_absolute_difference_as_percent_of_the_mean_size": 3.1, "mean_absolute_difference_in_changes_between_members_as_percent_of_their_mean_size": 13.4}}}, {"quantity": "the barrier of the lowest hop found at charge 0 (from two H on metals to one H on metal and a hydroxyl), in eV", "methods_and_checks": ["Plane-wave PAW DFT, in periodic amorphous cells of about 72 metal atoms that a learned potential quenched and r²SCAN relaxed. r²SCAN found the structures, and the hybrids are single points there. DD-PBE0 has 1/ε∞ of exact exchange, and HISS is a double range-separated hybrid. \"HSE06, relaxed\" is no single point, but has each structure converged again in HSE06. At each charge DFT relaxed starting structures about the site, and for a full shell that stayed there a learned potential proposed more. The lowest form at the site was taken, which needn't be the lowest in the cell. Where hops were searched, it then settled, step by step, into any lower minimum that it reaches with its electrons kept, either over less than 0.2 eV or, if that minimum is no hop away, by a way no higher than its lowest hop. Values are for the settled form unless they say otherwise. At charge 0 only forms with both H on metals were searched, and others may lie lower. At +2, which was searched less widely, the pair is H₂, or one H on metal with a hydroxyl near it. A hop moves an O or H by over 1.5 Å to another site, or changes what an H is bonded to. It keeps any trapped electrons at every minimum and saddle on its way, and in r²SCAN has a barrier back of at least 0.15 eV. Its barrier is r²SCAN's highest saddle over the start, with no zero-point energy or correction for images. Where it has several, those within 0.1 eV of that one were tested too, and some lower ones, as where its prefactor is large. Its rate adds the waiting time over any of them that lengthens the wait by a quarter or more in some method. An untested one may still be the slowest. A rate is along that one way, and counts no time in any minimum but the start. A hop's end may fall further. A single hop may be undone, so these aren't the activation energies of diffusion. A hop is a site's lowest of its sort in r²SCAN, even where the defect would sooner ionise. A site has no value where none of that sort was converged, and may have none where its search suggests a lower one, so those that have one needn't be typical. Nor has it one in a method in which the hop is shallow, with a filled level at its start or a counted saddle over the conduction edge or within 0.3 eV of it. Against the RPA at the same structures, 36 barriers of defects with H were on average 12% lower in r²SCAN, and 7 to 8% in HSE06 and DD-PBE0, while HISS's scattered by 12%. For 24 of bare vacancies, the root mean square difference was 5% in HSE06 and DD-PBE0, 10% in r²SCAN and 14% in HISS. Converged again in cells eight times as large, in r²SCAN at the lower cutoff, 61 barriers moved by 0.10 eV (root mean square; 12% of their mean), and most where the defect rearranges the film widely. Nine more had saddles whose filled level lay over r²SCAN's conduction edge or within 0.3 eV of it, and at least four of those ionised. Even with their electrons kept at the defect, the nine fell by 25% on average (17% in HSE06 at those structures), and two by over 75%. We found no measured barrier or rate that is known to be this defect's, so these values are unchecked. Models of films' anneals and transistors' drift that were built on like calculations have missed their tests against measurements."], "members": [{"member": "cell 1, site 151 (Ga2Zn2)", "r²SCAN": 1.07, "HSE06": 1.07, "DD-PBE0": 1.12, "HISS": 1.24, "HSE06, relaxed": 1.07}, {"member": "cell 2, site 108 (Ga3)", "r²SCAN": 1.23, "HSE06": 1.35, "DD-PBE0": 1.47, "HISS": 1.72, "HSE06, relaxed": 1.32}, {"member": "cell 3, site 162 (Ga3)", "r²SCAN": 1.3, "HSE06": 1.33, "DD-PBE0": 1.33, "HISS": 1.32, "HSE06, relaxed": 1.32}, {"member": "cell 4, site 169 (Ga3)", "note": "Its defect led to a lower form of the cell.", "r²SCAN": 1.66, "HSE06": 1.68, "DD-PBE0": 1.74, "HISS": 1.81, "HSE06, relaxed": 1.68}, {"member": "cell 5, site 133 (Ga2Zn)", "r²SCAN": 1.52, "HSE06": 1.58, "DD-PBE0": 1.64, "HISS": 1.74, "HSE06, relaxed": 1.59}, {"member": "cell 6, site 113 (Ga3)", "r²SCAN": 1.45, "HSE06": 1.48, "DD-PBE0": 1.52, "HISS": 1.58, "HSE06, relaxed": 1.48}, {"member": "cell 7, site 93 (Ga3)", "r²SCAN": 1.96, "HSE06": 2.0, "DD-PBE0": 2.08, "HISS": 2.27, "HSE06, relaxed": 2.01}, {"member": "cell 8, site 132 (Ga3)", "r²SCAN": 1.26, "HSE06": 1.3, "DD-PBE0": 1.38, "HISS": 1.5, "HSE06, relaxed": 1.3}], "agreement": {"margin": 0.05, "all methods": {"on_each_member's_sign": {"agree": 8, "disagree": 0}, "on_each_pair's_order": {"agree": 23, "disagree": 2, "too_close_to_tell": 3}}, "HSE06 against r²SCAN": {"on_each_member's_sign": {"agree": 8, "disagree": 0}, "on_each_pair's_order": {"agree": 25, "disagree": 0, "too_close_to_tell": 3}, "mean_difference": 0.0425, "mean_absolute_difference_as_percent_of_the_mean_size": 3.0, "mean_absolute_difference_in_changes_between_members_as_percent_of_their_mean_size": 11.6}, "DD-PBE0 against r²SCAN": {"on_each_member's_sign": {"agree": 8, "disagree": 0}, "on_each_pair's_order": {"agree": 24, "disagree": 1, "too_close_to_tell": 3}, "mean_difference": 0.104, "mean_absolute_difference_as_percent_of_the_mean_size": 7.2, "mean_absolute_difference_in_changes_between_members_as_percent_of_their_mean_size": 21.6}, "HISS against r²SCAN": {"on_each_member's_sign": {"agree": 8, "disagree": 0}, "on_each_pair's_order": {"agree": 23, "disagree": 2, "too_close_to_tell": 3}, "mean_difference": 0.216, "mean_absolute_difference_as_percent_of_the_mean_size": 15.1, "mean_absolute_difference_in_changes_between_members_as_percent_of_their_mean_size": 48.4}, "HSE06, relaxed against r²SCAN": {"on_each_member's_sign": {"agree": 8, "disagree": 0}, "on_each_pair's_order": {"agree": 25, "disagree": 0, "too_close_to_tell": 3}, "mean_difference": 0.04, "mean_absolute_difference_as_percent_of_the_mean_size": 2.8, "mean_absolute_difference_in_changes_between_members_as_percent_of_their_mean_size": 10.5}}}, {"quantity": "the barrier of the lowest hop found at charge 0 (from two H on metals to H₂), in eV", "methods_and_checks": ["Plane-wave PAW DFT, in periodic amorphous cells of about 72 metal atoms that a learned potential quenched and r²SCAN relaxed. r²SCAN found the structures, and the hybrids are single points there. DD-PBE0 has 1/ε∞ of exact exchange, and HISS is a double range-separated hybrid. \"HSE06, relaxed\" is no single point, but has each structure converged again in HSE06. At each charge DFT relaxed starting structures about the site, and for a full shell that stayed there a learned potential proposed more. The lowest form at the site was taken, which needn't be the lowest in the cell. Where hops were searched, it then settled, step by step, into any lower minimum that it reaches with its electrons kept, either over less than 0.2 eV or, if that minimum is no hop away, by a way no higher than its lowest hop. Values are for the settled form unless they say otherwise. At charge 0 only forms with both H on metals were searched, and others may lie lower. At +2, which was searched less widely, the pair is H₂, or one H on metal with a hydroxyl near it. A hop moves an O or H by over 1.5 Å to another site, or changes what an H is bonded to. It keeps any trapped electrons at every minimum and saddle on its way, and in r²SCAN has a barrier back of at least 0.15 eV. Its barrier is r²SCAN's highest saddle over the start, with no zero-point energy or correction for images. Where it has several, those within 0.1 eV of that one were tested too, and some lower ones, as where its prefactor is large. Its rate adds the waiting time over any of them that lengthens the wait by a quarter or more in some method. An untested one may still be the slowest. A rate is along that one way, and counts no time in any minimum but the start. A hop's end may fall further. A single hop may be undone, so these aren't the activation energies of diffusion. A hop is a site's lowest of its sort in r²SCAN, even where the defect would sooner ionise. A site has no value where none of that sort was converged, and may have none where its search suggests a lower one, so those that have one needn't be typical. Nor has it one in a method in which the hop is shallow, with a filled level at its start or a counted saddle over the conduction edge or within 0.3 eV of it. Against the RPA at the same structures, 36 barriers of defects with H were on average 12% lower in r²SCAN, and 7 to 8% in HSE06 and DD-PBE0, while HISS's scattered by 12%. For 24 of bare vacancies, the root mean square difference was 5% in HSE06 and DD-PBE0, 10% in r²SCAN and 14% in HISS. Converged again in cells eight times as large, in r²SCAN at the lower cutoff, 61 barriers moved by 0.10 eV (root mean square; 12% of their mean), and most where the defect rearranges the film widely. Nine more had saddles whose filled level lay over r²SCAN's conduction edge or within 0.3 eV of it, and at least four of those ionised. Even with their electrons kept at the defect, the nine fell by 25% on average (17% in HSE06 at those structures), and two by over 75%. We found no measured barrier or rate that is known to be this defect's, so these values are unchecked. Models of films' anneals and transistors' drift that were built on like calculations have missed their tests against measurements."], "members": [{"member": "cell 1, site 151 (Ga2Zn2)", "r²SCAN": 1.45, "HSE06": 1.5, "DD-PBE0": 1.59, "HISS": 1.69, "HSE06, relaxed": 1.5}, {"member": "cell 2, site 108 (Ga3)", "r²SCAN": 1.34, "HSE06": 1.44, "DD-PBE0": 1.53, "HISS": 1.68, "HSE06, relaxed": 1.44}, {"member": "cell 4, site 169 (Ga3)", "note": "Its defect led to a lower form of the cell.", "r²SCAN": 1.34, "HSE06": 1.41, "DD-PBE0": 1.5, "HISS": 1.61, "HSE06, relaxed": 1.41}, {"member": "cell 5, site 133 (Ga2Zn)", "r²SCAN": 1.32, "HSE06": 1.46, "DD-PBE0": 1.57, "HISS": 1.75, "HSE06, relaxed": 1.47}, {"member": "cell 6, site 113 (Ga3)", "r²SCAN": 1.03, "HSE06": 1.05, "DD-PBE0": 1.07, "HISS": 1.11, "HSE06, relaxed": 1.05}, {"member": "cell 7, site 93 (Ga3)", "r²SCAN": 1.15, "HSE06": 1.24, "DD-PBE0": 1.34, "HISS": 1.5, "HSE06, relaxed": 1.24}, {"member": "cell 8, site 132 (Ga3)", "r²SCAN": 1.71, "HSE06": 1.76, "DD-PBE0": 1.85, "HISS": 1.98, "HSE06, relaxed": 1.77}], "agreement": {"margin": 0.05, "all methods": {"on_each_member's_sign": {"agree": 7, "disagree": 0}, "on_each_pair's_order": {"agree": 16, "disagree": 1, "too_close_to_tell": 4}}, "HSE06 against r²SCAN": {"on_each_member's_sign": {"agree": 7, "disagree": 0}, "on_each_pair's_order": {"agree": 17, "disagree": 0, "too_close_to_tell": 4}, "mean_difference": 0.0743, "mean_absolute_difference_as_percent_of_the_mean_size": 5.6, "mean_absolute_difference_in_changes_between_members_as_percent_of_their_mean_size": 18.8}, "DD-PBE0 against r²SCAN": {"on_each_member's_sign": {"agree": 7, "disagree": 0}, "on_each_pair's_order": {"agree": 17, "disagree": 0, "too_close_to_tell": 4}, "mean_difference": 0.159, "mean_absolute_difference_as_percent_of_the_mean_size": 11.9, "mean_absolute_difference_in_changes_between_members_as_percent_of_their_mean_size": 29.3}, "HISS against r²SCAN": {"on_each_member's_sign": {"agree": 7, "disagree": 0}, "on_each_pair's_order": {"agree": 16, "disagree": 1, "too_close_to_tell": 4}, "mean_difference": 0.283, "mean_absolute_difference_as_percent_of_the_mean_size": 21.2, "mean_absolute_difference_in_changes_between_members_as_percent_of_their_mean_size": 50.4}, "HSE06, relaxed against r²SCAN": {"on_each_member's_sign": {"agree": 7, "disagree": 0}, "on_each_pair's_order": {"agree": 17, "disagree": 0, "too_close_to_tell": 4}, "mean_difference": 0.0771, "mean_absolute_difference_as_percent_of_the_mean_size": 5.8, "mean_absolute_difference_in_changes_between_members_as_percent_of_their_mean_size": 19.5}}}]}